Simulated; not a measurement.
{"material": "amorphous SiO₂/largely crystalline HfO₂ with an oxide layer of 75% Ac and 25% Eu", "family": "dipole layers between amorphous silica and largely crystalline hafnia", "design": {"dopant": "Eu", "codopant": "Ac", "share": 75}, "added_cations_1e14_per_cm2": {"Ac": 5.44, "Eu": 1.81}, "method": "Learned potentials made this structure. NEP89 quenched the two films, and PET-MAD relaxed them, and then, with every mass set to 25 u, melted the middle of the stack at 5000 K, held it at 3200 K for 4.5 ps, cooled it to 1400 K in 9 ps and then to 100 K, and relaxed it. r²SCAN in VASP at 420 eV (PAW, Γ point, dipole correction) then relaxed it for up to 12 steps, towards 0.12 eV/Å. Atoms tagged 0 stayed where the potentials put them, and those tagged 2 moved as one body. A threshold shift is the vacuum step of a blank, which is the same stack with a layer of HfO₂, less this stack's. The learned potential is poor for open 4f shells, so it melted Y in place of Eu, and only the DFT relaxation tells the two apart. There Eu is trivalent, with its 4f electrons held in the core, so their levels are left out of the gap. Our DFT code has no PAW file of Eu, Gd or Yb with 4f in the core, so VASP calculated these cells. The undoped ones are our DFT code's.", "check_against_measurements": "This method missed its check: for six elements, differences between mean shifts were 0.32 V off, where 0.25 was allowed and predicting no change gives 0.44. That supports a large change's direction, and not its size. The other quantities are unchecked. No measured shift was compared for Ac. No measured shift was compared for Eu.", "limits": "There is no silicon channel, gate metal or fixed charge, and the layer was put at the interface by hand. The potentials have no explicit long-range electrostatics. PET-MAD's energies favour large dipoles more than r²SCAN's do, so it probably exaggerates differences between layers. The slab's free faces can set its gap. The melt's height is fixed by an assumed volume for each oxide, which the added thickness mostly repeats.", "note": "This is one small glass. Its step scatters from glass to glass by 0.6 to 1.2 V, depending on the layer, so only the mean of many is a prediction. A state's shares are of its weight inside VASP's PAW spheres, and another division would give other shares.", "zero_of_the_shifts": "The blank only adds HfO₂ to HfO₂, which should shift nothing, yet its vacuum step lies 0.26 ± 0.05 V from that of the stack with no layer, for an unknown cause. So the zero of these shifts is unsure by about that much, and those from the blank were mostly more negative than the measured ones.", "threshold_shift_of_all_cells_V": {"mean": -0.591, "standard_error": 0.068, "cells": 127, "mean_from_the_stack_with_no_layer": -0.326}, "r2SCAN": {"vacuum_step_hafnia_less_silica_eV": -0.19, "slab_gap_eV": 4.137, "highest_filled_state_shares": {"O": 0.87, "Si": 0.0, "Hf": 0.04, "Ac": 0.1, "Eu": 0.0}, "lowest_empty_state_shares": {"O": 0.44, "Si": 0.37, "Hf": 0.0, "Ac": 0.02, "Eu": 0.16}, "threshold_shift_V": -1.227, "largest_force_left_eV_per_angstrom": 0.111, "dopants": {"Ac": {"effective_coordination_number": 5.79, "oxygen_bond_angstrom": 2.538, "share_of_its_oxygens_on_Si": 0.5, "share_of_its_oxygens_on_Hf": 0.54}, "Eu": {"effective_coordination_number": 4.96, "oxygen_bond_angstrom": 2.256, "share_of_its_oxygens_on_Si": 0.5, "share_of_its_oxygens_on_Hf": 0.5}}, "Si_O_Si_bridges": 41, "oxygens_on_one_Si": 14, "O_O_bonds": 0}, "structure_from_the_learned_potentials": {"cell_angstrom": [10.5, 10.5, 30.0], "elements": "O O O O O O Si O O O O O Si Si O O Si O O Si O O Si Si O O O Si O Si Si O O O O O Si O O O Si O O Si Si Si O Si Si Si Si Si O O Si Si O O O O O Si O O Si O O O O O O O Hf O Hf Hf O Hf Hf Hf O Hf O O O O O O O Hf Hf O Hf Hf O O O O Hf O O O Hf O O O O Hf O O O O O Hf O O O Hf Hf Hf O Hf O O O Hf Hf O O O O O O O O O O Hf Hf O O O Hf O Ac O O Ac O O O O Ac Eu Ac O O Ac O O O Ac Eu O", "tags": "11011101000011110100001111110101011001101010001011111001111110011000000121112121222212212121211121221121211211122111211112222122112212222121112211111111111111111111", "positions_angstrom": [[9.013, 0.905, 11.726], [4.907, 9.06, 12.475], [5.738, 10.232, 6.446], [4.821, 3.603, 12.582], [2.864, 4.688, 14.407], [5.42, 4.459, 16.874], [6.43, 6.566, 7.674], [2.506, 8.129, 11.67], [1.25, 0.537, 7.559], [0.655, 1.933, 5.438], [3.642, 8.702, 6.884], [6.142, 5.999, 9.196], [9.242, 4.13, 13.362], [4.852, 6.334, 10.106], [10.052, 1.232, 9.179], [4.94, 1.037, 13.749], [0.728, 7.141, 8.075], [2.145, 1.837, 9.657], [9.621, 7.134, 5.528], [8.644, 1.46, 8.413], [10.139, 5.967, 7.832], [3.02, 0.403, 5.766], [3.857, 3.646, 11.247], [5.708, 2.357, 13.248], [0.274, 4.839, 13.338], [6.746, 2.014, 12.084], [10.291, 8.014, 11.855], [0.284, 4.352, 17.226], [0.461, 9.756, 5.333], [6.149, 8.045, 12.369], [0.999, 1.764, 8.596], [4.049, 4.964, 10.349], [2.16, 6.698, 7.423], [0.996, 7.142, 9.665], [4.368, 2.352, 10.382], [4.944, 6.432, 6.96], [1.363, 0.512, 5.942], [7.871, 2.242, 9.657], [10.394, 0.64, 15.167], [7.773, 0.113, 8.187], [3.581, 1.076, 9.727], [8.379, 9.39, 6.016], [8.874, 3.544, 11.889], [7.14, 9.61, 7.074], [4.124, 10.233, 6.823], [3.674, 7.267, 7.595], [4.181, 9.454, 15.353], [10.28, 2.947, 6.423], [1.081, 8.236, 10.871], [1.773, 4.049, 13.387], [3.406, 9.433, 12.041], [8.164, 2.183, 11.311], [1.28, 2.557, 13.824], [0.056, 8.493, 7.48], [9.87, 8.713, 6.027], [3.692, 0.254, 14.51], [2.738, 10.192, 13.3], [0.773, 9.662, 10.244], [2.37, 3.804, 11.88], [9.212, 4.72, 17.121], [7.501, 8.559, 11.697], [9.252, 5.818, 6.476], [8.962, 2.128, 6.961], [5.41, 6.778, 11.568], [0.194, 2.167, 14.945], [9.746, 4.379, 5.832], [3.961, 7.389, 9.19], [6.796, 8.162, 7.737], [7.65, 5.815, 6.882], [4.055, 0.388, 8.317], [0.745, 3.134, 7.739], [3.574, 10.382, 10.764], [5.183, 6.72, 23.137], [6.523, 4.626, 19.368], [5.181, 0.633, 19.203], [9.986, 9.729, 16.546], [5.182, 2.836, 24.61], [6.799, 8.38, 20.53], [3.432, 4.132, 24.24], [1.759, 0.323, 19.092], [1.683, 2.837, 24.612], [6.934, 9.383, 24.238], [10.433, 0.353, 22.852], [6.932, 2.882, 22.656], [9.801, 9.236, 18.616], [5.185, 8.088, 24.608], [5.182, 0.028, 24.662], [3.25, 1.784, 18.937], [3.431, 2.881, 22.655], [1.779, 5.657, 19.428], [3.433, 9.383, 24.238], [5.153, 9.627, 20.849], [6.93, 4.132, 24.24], [10.493, 2.91, 20.537], [5.142, 7.021, 20.902], [0.048, 6.706, 19.122], [3.433, 0.354, 22.848], [8.478, 0.58, 17.181], [8.681, 6.718, 23.138], [10.436, 8.133, 22.651], [1.745, 1.672, 20.987], [8.722, 1.723, 21.026], [10.433, 9.38, 24.239], [1.655, 4.25, 20.926], [3.434, 5.605, 22.851], [6.243, 3.1, 14.578], [5.157, 2.085, 20.836], [1.682, 6.718, 23.136], [8.896, 4.174, 20.428], [1.516, 5.43, 17.126], [4.893, 6.953, 16.608], [8.683, 8.087, 24.609], [8.682, 0.029, 24.667], [7.138, 3.163, 20.594], [8.605, 9.493, 20.799], [3.657, 9.719, 18.852], [10.434, 2.88, 22.658], [8.623, 0.364, 19.287], [10.284, 8.238, 20.463], [3.264, 3.036, 20.588], [10.455, 1.367, 19.146], [5.184, 1.469, 23.137], [3.434, 8.132, 22.653], [1.682, 5.278, 24.663], [5.182, 5.278, 24.664], [5.131, 5.876, 18.391], [1.683, 1.468, 23.139], [8.684, 2.838, 24.612], [0.43, 8.184, 15.536], [3.629, 4.478, 19.155], [8.679, 5.278, 24.666], [6.931, 5.604, 22.85], [1.785, 6.966, 21.016], [6.936, 8.133, 22.652], [1.682, 8.087, 24.607], [6.935, 0.356, 22.85], [1.684, 0.028, 24.665], [3.519, 8.345, 20.515], [10.432, 4.132, 24.242], [1.566, 9.382, 20.429], [5.389, 1.181, 17.256], [8.563, 6.996, 20.932], [8.685, 1.47, 23.141], [10.43, 5.605, 22.852], [2.526, 8.029, 16.567], [0.584, 3.915, 18.777], [0.645, 3.016, 16.317], [3.398, 3.03, 16.751], [2.945, 1.277, 15.451], [1.428, 10.071, 17.314], [8.387, 8.723, 15.73], [9.284, 2.926, 14.502], [6.277, 9.062, 16.562], [9.166, 9.663, 10.668], [5.385, 5.476, 14.518], [8.203, 5.24, 13.871], [6.487, 7.527, 13.881], [9.24, 7.443, 13.921], [3.309, 7.017, 18.858], [6.77, 9.813, 18.949], [6.732, 7.201, 18.697], [7.386, 2.691, 16.686], [8.495, 5.815, 19.042], [7.109, 1.881, 19.094]]}, "structure_after_r2SCAN": {"cell_angstrom": [10.5, 10.5, 30.0], "elements": "O O O O O O Si O O O O O Si Si O O Si O O Si O O Si Si O O O Si O Si Si O O O O O Si O O O Si O O Si Si Si O Si Si Si Si Si O O Si Si O O O O O Si O O Si O O O O O O O Hf O Hf Hf O Hf Hf Hf O Hf O O O O O O O Hf Hf O Hf Hf O O O O Hf O O O Hf O O O O Hf O O O O O Hf O O O Hf Hf Hf O Hf O O O Hf Hf O O O O O O O O O O Hf Hf O O O Hf O Ac O O Ac O O O O Ac Eu Ac O O Ac O O O Ac Eu O", "tags": "11011101000011110100001111110101011001101010001011111001111110011000000121112121222212212121211121221121211211122111211112222122112212222121112211111111111111111111", "positions_angstrom": [[8.954, 0.878, 11.694], [4.979, 9.102, 12.392], [5.738, 10.232, 6.446], [4.798, 3.638, 12.496], [2.799, 4.607, 14.304], [5.401, 4.458, 16.843], [6.43, 6.566, 7.674], [2.62, 8.082, 11.582], [1.25, 0.537, 7.559], [0.655, 1.933, 5.438], [3.642, 8.702, 6.884], [6.142, 5.999, 9.196], [9.182, 4.115, 13.297], [4.846, 6.338, 10.108], [10.054, 1.23, 9.167], [4.769, 1.075, 13.591], [0.728, 7.141, 8.075], [2.145, 1.834, 9.644], [9.621, 7.134, 5.528], [8.644, 1.46, 8.413], [10.139, 5.967, 7.832], [3.02, 0.403, 5.766], [3.821, 3.666, 11.179], [5.629, 2.359, 13.17], [0.216, 4.813, 13.24], [6.684, 1.988, 12.027], [10.394, 8.046, 11.867], [0.25, 4.338, 17.126], [0.461, 9.756, 5.333], [6.173, 8.025, 12.362], [0.999, 1.764, 8.596], [4.007, 4.988, 10.287], [2.16, 6.698, 7.423], [0.984, 7.138, 9.657], [4.373, 2.4, 10.291], [4.944, 6.432, 6.96], [1.363, 0.512, 5.942], [7.854, 2.248, 9.622], [10.324, 0.62, 15.105], [7.773, 0.113, 8.187], [3.592, 1.094, 9.714], [8.379, 9.39, 6.016], [8.82, 3.53, 11.818], [7.14, 9.61, 7.074], [4.124, 10.233, 6.823], [3.674, 7.267, 7.595], [4.12, 9.5, 15.278], [10.28, 2.947, 6.423], [1.16, 8.232, 10.861], [1.699, 3.999, 13.285], [3.458, 9.423, 11.988], [8.111, 2.163, 11.283], [1.173, 2.504, 13.666], [0.056, 8.493, 7.48], [9.87, 8.713, 6.027], [3.58, 0.269, 14.425], [2.681, 10.125, 13.211], [0.883, 9.657, 10.207], [2.322, 3.78, 11.778], [9.182, 4.712, 16.988], [7.553, 8.459, 11.681], [9.252, 5.818, 6.476], [8.962, 2.128, 6.961], [5.402, 6.77, 11.564], [0.145, 2.137, 14.852], [9.746, 4.379, 5.832], [3.961, 7.389, 9.19], [6.796, 8.162, 7.737], [7.65, 5.815, 6.882], [4.055, 0.388, 8.317], [0.745, 3.134, 7.739], [3.625, 10.408, 10.742], [5.089, 6.759, 23.041], [6.4, 4.651, 19.356], [5.089, 0.646, 19.142], [9.909, 9.729, 16.486], [5.088, 2.875, 24.514], [6.705, 8.403, 20.453], [3.338, 4.171, 24.144], [1.682, 0.332, 19.033], [1.589, 2.876, 24.516], [6.84, 9.422, 24.142], [10.339, 0.392, 22.756], [6.838, 2.921, 22.56], [9.69, 9.228, 18.574], [5.091, 8.127, 24.512], [5.088, 0.067, 24.566], [3.162, 1.792, 18.881], [3.337, 2.92, 22.559], [1.702, 5.662, 19.358], [3.339, 9.422, 24.142], [5.062, 9.637, 20.78], [6.836, 4.171, 24.144], [10.406, 2.919, 20.439], [5.049, 7.048, 20.859], [-0.0, 6.731, 19.062], [3.339, 0.393, 22.752], [8.413, 0.571, 17.147], [8.587, 6.757, 23.042], [10.342, 8.172, 22.556], [1.656, 1.69, 20.917], [8.632, 1.739, 20.955], [10.339, 9.419, 24.143], [1.558, 4.254, 20.838], [3.34, 5.644, 22.755], [6.153, 3.049, 14.524], [5.064, 2.097, 20.77], [1.588, 6.757, 23.04], [8.809, 4.158, 20.293], [1.485, 5.416, 17.067], [4.799, 6.938, 16.554], [8.589, 8.126, 24.513], [8.588, 0.068, 24.571], [7.05, 3.177, 20.505], [8.511, 9.51, 20.745], [3.559, 9.733, 18.808], [10.34, 2.919, 22.562], [8.53, 0.368, 19.224], [10.189, 8.264, 20.373], [3.17, 3.052, 20.5], [10.372, 1.362, 19.093], [5.09, 1.508, 23.041], [3.34, 8.171, 22.557], [1.588, 5.317, 24.567], [5.088, 5.317, 24.569], [5.039, 5.877, 18.328], [1.588, 1.507, 23.044], [8.59, 2.877, 24.517], [0.36, 8.186, 15.518], [3.55, 4.492, 19.099], [8.585, 5.317, 24.57], [6.837, 5.643, 22.754], [1.721, 6.967, 20.946], [6.842, 8.172, 22.556], [1.588, 8.126, 24.511], [6.841, 0.395, 22.754], [1.59, 0.067, 24.569], [3.42, 8.358, 20.434], [10.338, 4.171, 24.146], [1.469, 9.383, 20.357], [5.289, 1.164, 17.214], [8.48, 7.018, 20.857], [8.591, 1.509, 23.045], [10.336, 5.644, 22.756], [2.475, 8.04, 16.524], [0.514, 3.903, 18.689], [0.622, 3.012, 16.204], [3.351, 3.019, 16.674], [2.798, 1.291, 15.337], [1.315, 10.082, 17.286], [8.327, 8.722, 15.705], [9.227, 2.901, 14.423], [6.209, 9.081, 16.516], [9.208, 9.618, 10.617], [5.333, 5.453, 14.476], [8.122, 5.208, 13.792], [6.448, 7.532, 13.881], [9.198, 7.422, 13.892], [3.23, 7.022, 18.809], [6.684, 9.84, 18.91], [6.598, 7.237, 18.639], [7.338, 2.683, 16.621], [8.414, 5.844, 18.902], [7.026, 1.894, 19.024]]}, "run_times": ["melt and quench of 2 cells with the learned potential PET-MAD, 64 runs (164 atoms): 3,180 to 7,196 s each on 4 vCPUs (AMD EPYC).", "r²SCAN relaxation in VASP, 128 runs (164 atoms): 1,221 to 12,076 s each on 16 vCPUs (AMD EPYC, Intel Xeon).", "HSE06 single point in VASP, 4 runs (164 atoms): 1,514 to 2,201 s each on 16 vCPUs (AMD EPYC)."]}